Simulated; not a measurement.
{"formula": "LaMn6Ga2Sn4", "space_group": "P6/mmm", "property": "magnetic ground state among collinear orders", "method": {"name": "r²SCAN", "program": "dft", "known_error": "On metals of V to Ni other than oxides and halides in our tests, it told rightly whether a magnet has a net moment or is an antiferromagnet in 82 of 96, made strong magnets' net moments 14% too large on average, and gave moments to 13 of 22 that have no magnetic order. Its competing phases and elements may have used any of our builds. Put on one zero, their energies agreed within 0.13 meV per atom in nine of ten, but about one magnetic run in fifty ended in another state."}, "notes": ["The moments are spins alone, and a site's is that within a sphere whose radius is about 0.4 of its atom's shortest bond.", "The values with spin–orbit coupling rest on a further run, with no atom moved and the spins started along c. All the others leave it out.", "r²SCAN puts grey tin, the reference for Sn, about 0.1 eV per atom too far below white tin, the metal (against the real difference in Mehl et al., arXiv:2010.07168). So a metal's formation energy can be about 0.1 eV too high for each Sn atom, as our fit to measured intermetallics also finds, with a wide scatter. That changes its energy above the hull only where elemental Sn is a competing phase.", "Plain r²SCAN's moments in the antiferromagnetic metals that we tested were about right where the measured ones are large, but 1 to 2 μB too high where those are about 2 μB or less. Plain r²SCAN also gives moments, small or large, to many metals that have no magnetic order.", "r²SCAN's large moments on Mn made several metals' volumes over 5% too large in our tests."], "caution": "Some of these results are doubtful; see the notes after them.", "values": {"magnetic_order": "antiferromagnetic", "kind_of_order_is_decided_in_this_method": false, "net_moment_μB_per_formula_unit": 0.0, "site_moments_μB": {"La": [0.07, -0.07], "Mn": [3.75, -3.75, 3.61, -3.61], "Ga": [0.04, -0.04]}, "with_spin_orbit": {"sizes_of_spin_moments_μB": {"Mn": {"from": 3.6, "to": 3.75}}}, "without_it_on_the_same_k_points": {"sizes_of_spin_moments_μB": {"Mn": {"from": 3.61, "to": 3.75}}}, "list_of_orders": [{"order": "parallel spins", "energy_meV_per_magnetic_atom": 0}, {"order": "spins opposed in 2/3 of the Mn–Mn pairs at 2.85 Å, none at 4.15 Å, all at 4.80 Å and 2/3 at 4.94 Å", "energy_meV_per_magnetic_atom": 8.6}, {"order": "spins opposed in 1/3 of the Mn–Mn pairs at 2.85 Å, none at 4.15 Å, none at 4.80 Å and 2/3 at 4.94 Å", "energy_meV_per_magnetic_atom": 8.7}, {"order": "spins opposed in none of the Mn–Mn pairs at 2.85 Å, none at 4.15 Å, all at 4.80 Å and none at 4.94 Å", "energy_meV_per_magnetic_atom": 8.9}, {"order": "the ground state's order (spins opposed in 2/3 of the Mn–Mn pairs at 2.85 Å, none at 4.15 Å, all at 4.80 Å and 1/3 at 4.94 Å)", "energy_meV_per_magnetic_atom": 11.7}]}, "structure": {"cell": {"a": 5.625, "c": 9.037}, "sites": [["La", "1a", 0, 0, 0], ["Mn", "6i", 0.5, 0, 0.2333], ["Ga", "2c", "1/3", "2/3", 0], ["Sn", "2d", "1/3", "2/3", 0.5], ["Sn", "2e", 0, 0, 0.343]], "relaxed_in": "r²SCAN", "starting_structure": "a guess, made by putting other elements into another crystal's structure, and relaxing or resizing it with learned potentials"}, "ground_state": {"method": "r²SCAN", "program": "dft", "energy_above_hull_meV_per_atom": 56}, "notes_on_the_results": {"notes": ["By their coarse meshes of k-points, the list's energies can be several meV off.", "The magnetic order is undecided, since the lowest states are too close to rank with confidence. One of them has a net moment of 21.7 μB per formula unit, and the values are for another. Spins are opposed in 2/3 of the Mn–Mn pairs at 2.81 Å.", "This is the lowest state found from 11 collinear starts. The list's distances and energies, per Mn, are from rougher runs with fewer k-points, on the structure relaxed from parallel spins. With the two compared states relaxed and with the full k-points, this state lies 3.3 meV per Mn below parallel spins. The list leaves out further states, from +24 up.", "In its magnetic order, a distortion shifts atoms by up to 0.06 Å, which is averaged out in the structure that is given."]}}